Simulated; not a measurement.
{"formula": "MgHgTe2", "space_group": "C2/c", "property": "relaxed structure and formation energy", "method": {"name": "r²SCAN+rVV10", "program": "dft"}, "notes": ["A learned potential took the relaxation's first steps, and DFT finished it. No distortion of lower symmetry was looked for, except any that an order of spins or orbitals brings, so the crystal may be unstable against one.", "The values with spin–orbit coupling rest on a further run, with no atom moved. All the others leave it out.", "The hull is built from a list of measured and predicted phases of these elements, in the same method. Most of those were relaxed by a learned potential and then loosely by DFT, which in a few left the potential's cell as it was.", "The formation energy is relative to hcp Mg, solid Hg and trigonal Te.", "The gap in r²SCAN+rVV10 is typically 20 to 30% too narrow, by our tests."], "values": {"formation_energy_eV_per_atom": -0.539, "energy_above_hull_meV_per_atom": 56, "cohesive_energy_eV_per_atom": 2.43, "band_gap_eV": 1.54, "gap_is_direct": false, "least_direct_gap_eV": 1.85, "density_g_per_cm3": 6.32, "volume_Å3_per_atom": 31.52, "magnetic_order": "none", "formation_energy_with_spin_orbit_eV_per_atom": -0.536, "band_gap_with_spin_orbit_eV": 1.44, "least_direct_gap_with_spin_orbit_eV": 1.78, "dimensions_of_bonding": 3, "is_polar": false, "nearest_neighbours_Å": {"Hg–Te": 2.68, "Mg–Te": 2.8}, "neighbours": {"Mg": "4 Te (2 at 2.80 and 2 at 2.83 Å) [MgTe₄, with angles of 93, 105, 108 and 149°]", "Hg": "4 Te (2 at 2.68 and 2 at 3.52 Å, the nearest two 180° apart) [HgTe₄, flat, with angles of 89, 91 and 180°; 2 more Te at 3.67 Å]", "Te": "2 Hg at 2.68 and 3.52 Å and 2 Mg at 2.80 and 2.83 Å"}, "lowest_mixture_of_other_formulas": [{"formula": "HgTe", "space_group": "F-43m", "share_of_atoms": 0.5, "formation_energy_eV_per_atom": -0.161, "structure_is_from": "the Materials Project"}, {"formula": "MgTe", "space_group": "P6_3mc", "share_of_atoms": 0.5, "formation_energy_eV_per_atom": -1.029, "structure_is_from": "the Materials Project"}], "energy_above_that_mixture_meV_per_atom": 56}, "structure": {"cell": {"a": 7.536, "b": 4.807, "c": 14.109, "beta": 99.34}, "sites": [["Mg", "4e", 0, 0.2328, 0.25], ["Hg", "4c", 0.25, 0.25, 0], ["Te", "8f", 0.1783, 0.1132, 0.6328]], "relaxed_in": "r²SCAN+rVV10", "before_relaxation": {"source": "a calculated one from the Alexandria database", "space_group": "C2/c", "cell": {"a": 7.614, "b": 5.042, "c": 14.222, "beta": 99.4}, "sites": [["Mg", "4e", 0, 0.2428, 0.25], ["Hg", "4c", 0.25, 0.25, 0], ["Te", "8f", 0.1796, 0.0957, 0.6352]]}}, "notes_on_the_results": {"notes": ["Through its 4 Te, Mg shares corners with 4 Mg (Mg–Te–Mg 105°) and 8 Hg. Through its 4 Te, Hg shares edges with 2 Hg, and corners with 8 Mg.", "Another structure of this formula, one from Alexandria in space group R3m, lies 45 meV per atom below the crystal. That structure has a formation energy of −0.584 eV per atom and 34.0 Å³ per atom, and is listed with 4 atoms in its primitive cell. On its own mesh of k-points, that structure's gap is 0.6 eV in r²SCAN+rVV10 (a full calculation, which looks between those k-points, may find it up to 1 eV narrower, or closed).", "No moments survive from a start with parallel spins.", "The band gap is indirect, from a point near k = (0.05, 0, 0.33) to a point near k = (0.54, 0.43, −0.24). The least direct gap lies at Γ. Here k is in the reciprocal axes of the conventional cell."], "on_the_method": {"known_error": "On compounds with a large volume per atom in our tests, it missed measured formation enthalpies by 0.06 eV per atom and volumes by 1.7% on average. Its competing phases and elements may have used any of our builds. Put on one zero, their energies agreed within 0.13 meV per atom in nine of ten, but about one magnetic run in fifty ended in another state."}}, "run_times": {"relaxation_and_ground_state": ["The learned potential PET-MAD, first guess at the structure, which DFT may not use (8 atoms): 12 s on 4 vCPUs (AMD EPYC).", "r²SCAN+rVV10 single point, 3 runs (8 atoms): from 8 s (24 k-points) to 23 s (192 k-points) on 4 vCPUs (AMD EPYC), summing to 50 s.", "r²SCAN+rVV10 relaxation, 2 runs (8 atoms, 36 k-points): 10 s (2 steps) and 26 s (7 steps) on 4 vCPUs (AMD EPYC).", "r²SCAN+rVV10 single point with band energies, 2 runs (8 atoms, 36 k-points): 8 s (bands at 72 k-points) and 11 s (bands at 102 k-points) on 16 vCPUs (AMD EPYC).", "r²SCAN+rVV10 single point with band energies, 3 runs (8 atoms, 36 k-points): from 11 s (bands at 17 k-points) to 21 s (bands at 51 k-points) on 4 vCPUs (AMD EPYC), summing to 46 s.", "r²SCAN+rVV10+SOC single point with band energies (8 atoms, 24 k-points, bands at 14 k-points): 9 s on 16 vCPUs (AMD EPYC).", "Together these used 17 vCPU-minutes."]}}